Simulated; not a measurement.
{"formula": "C8H10Cu2F4N4O2", "space_group": "P2_1/c", "property": "band gap and magnetic moments under pressure", "method": {"name": "r²SCAN+rVV10, from cells of slightly less and more volume with the shape and atoms relaxed, at 0 K", "program": "dft", "known_error": "In our tests of r²SCAN on nine mostly stiff crystals without moments, the gap's dE/d ln V was on average 1.0 eV from the measured one and its dE/dP 7 meV per GPa, though a soft crystal's error per GPa can be many times that, and those tests say nothing of a magnet's slopes."}, "notes": ["Its molecules, chains or layers are only weakly bound to one another, so the modulus, and any slope per GPa, is rough.", "The remaining notes are on the crystal's structure and ground state.", "r²SCAN binds monovalent Cu in oxides too weakly against divalent Cu and the metal, by about 0.1 eV for each Cu atom in our test against measurement. So it makes Cu₂O unstable against CuO and Cu, though the real one is stable.", "Without a U, the gap in r²SCAN+rVV10 of a compound with moments on an open d shell can be several times too narrow.", "r²SCAN+rVV10 can choose the wrong magnetic order, or give one to a crystal that really has none."], "structure": {"cell": {"a": 7.935, "b": 7.521, "c": 10.134, "beta": 116.3}, "sites": [["Cu", "4e", 0.1141, 0.0986, 0.4183], ["C", "4e", 0.2826, 0.5617, 0.6827], ["C", "4e", 0.3912, 0.1149, 0.7297], ["C", "4e", 0.4312, 0.6099, 0.653], ["C", "4e", 0.4856, 0.524, 0.9247], ["O", "4e", 0.1053, 0.6287, 0.2725], ["N", "4e", 0.3112, 0.5168, 0.8183], ["N", "4e", 0.3639, 0.072, 0.5935], ["H", "4e", 0.0777, 0.7209, 0.3308], ["H", "4e", 0.1263, 0.5149, 0.3284], ["H", "4e", 0.1386, 0.5599, 0.5982], ["H", "4e", 0.2677, 0.1539, 0.7421], ["H", "4e", 0.4089, 0.642, 0.5424], ["F", "4e", 0.0381, 0.6427, 0.9315], ["F", "4e", 0.1714, 0.1557, 0.9183]], "relaxed_in": "r²SCAN+rVV10", "starting_structure": "a measured one from the Crystallography Open Database"}, "values": {"gap_slope_with_pressure_meV_per_GPa": -54.0, "gap_slope_with_log_volume_eV": 1.64, "least_direct_gap_slope_with_log_volume_eV": 1.63, "log_moment_slope_with_log_volume": 0.02, "hydrostatic_bulk_modulus_GPa": 30.4}, "ground_state": {"method": "r²SCAN+rVV10", "program": "dft", "energy_above_hull_meV_per_atom": 200, "band_gap_eV": 1.37, "magnetic_order": "antiferromagnetic"}, "notes_on_the_results": {"notes": ["With 2% less and more volume (steps of 0.02 in ln V), and the shape and atoms relaxed, in the same magnetic order, the pressure changes by +0.65 and −0.56 GPa, which is a bulk modulus of 30.4 GPa. Each 1% of volume changes a by 0.31%, b by 0.22% and c by 0.43%, and the angles too.", "The r²SCAN+rVV10 gap changes by −31 meV when squeezed and by +35 meV when stretched, so dE/d ln V is 1.64 eV and dE/dP is −54.0 meV per GPa.", "The gap stays direct, so the least direct gap has nearly the same slope.", "The integral of the spin density's size, which is 0.07 μB per atom, changes by −0.04% when squeezed and by +0.03% when stretched, so d ln m/d ln V is 0.02.", "The remaining notes are on the crystal's structure and ground state.", "Its volume ends 5% smaller than in the measured structure from which it began. The calculation leaves out thermal and zero-point expansion."]}, "run_times": {"this_property": ["r²SCAN+rVV10 relaxation in a fixed cell, 9 runs (60 atoms, 72 k-points, spin-polarised): from 79 s (2 steps) to 5.2 min (7 steps) on 16 vCPUs, summing to 33 min.", "r²SCAN+rVV10 single point with band energies, 3 runs (60 atoms, 72 k-points, bands at 55 k-points, spin-polarised): 1.7 to 2.2 min each on 16 vCPUs (Intel Xeon), summing to 5.7 min.", "Together these used 10 vCPU-hours."]}}